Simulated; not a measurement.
{"formula": "CuSbS2", "space_group": "Pnma", "property": "the electronic and static permittivities, Born charges and optical vibrations at Γ", "method": {"name": "the dielectric response, starting from the crystal as relaxed in B3LYP", "program": "our DFT code", "as_run": ["Our DFT code calculated the response to a field and the vibrations at Γ by perturbation theory in B3LYP, for the relaxed crystal. The force constants come from a coarser k-mesh than usual, and are corrected by the change that r²SCAN shows between the two."], "in_general": "Perturbation theory gives the electronic permittivity and, except in most magnets, the Born charges. Where it can't take the ground state's functional, another stands in. Harmonic vibrations give the ions' part. Against measurements, r²SCAN's electronic permittivity was typically 5% off (HSE06's 2%), at worst 31% high or 66% low, and the top frequency 3%. Across 120 crystals, r²SCAN's static permittivity was typically 4% off below 20, and 21% above. Our DFT code gives the electrons' response and force constants. A repeat uses VASP. Our own scripts take slopes where runs give only forces or Berry phases, impose symmetry and sum rules, find the modes, and apply Gonze and Lee's formulas."}, "notes": ["Our DFT code calculated the response to a field and the vibrations at Γ by perturbation theory in B3LYP, for the relaxed crystal. The force constants come from a coarser k-mesh than usual, and are corrected by the change that r²SCAN shows between the two."], "caution": "Some of these results are doubtful; see the notes after them.", "values": {"electronic_permittivity": null, "static_permittivity": null, "refractive_index": null, "birefringence": null, "lowest_optical_vibration_at_Γ_in_cm⁻¹": null, "highest_vibration_at_Γ_without_the_longitudinal_shift_in_cm⁻¹": null, "highest_vibration_at_Γ_with_the_longitudinal_shift_in_cm⁻¹": null}, "structure": {"cell": {"a": 6.244, "b": 3.885, "c": 15.39}, "sites": [["Cu", "4c", 0.2589, 0.25, 0.1733], ["Sb", "4c", 0.2501, 0.25, 0.9231], ["S", "4c", 0.1381, 0.25, 0.321], ["S", "4c", 0.3676, 0.25, 0.6019]], "relaxed_in": "B3LYP", "starting_structure": "a measured one from the Crystallography Open Database"}, "notes_on_the_results": {"notes": ["This tool's values are printed only as calculated, and are too unsure to count as results. The response to a field didn't converge with the k-points of our usual mesh, and no finer one was run.", "Electronic permittivity ε∞, with the ions held: 7.74 along a, 8.71 along b and 7.67 along c, with a mean of 8.04. Well below the gap and above the vibrations, the mean gives a refractive index of 2.836, and the birefringence is 0.181. Light that passes straight through the layers has indices of 2.783 and 2.951, which differ by 0.168.", "Born charges in e, as means over directions: Cu +0.95 (principal values +0.80, +0.91 and +1.14), Sb +2.94 (principal values +1.58, +3.16 and +4.09), S1 −1.87 (principal values −3.28, −1.55 and −0.77), S2 −2.03 (principal values −2.54, −1.83 and −1.72).", "Static permittivity, with the ions free and the cell held: 10.2 along a, 18.4 along b and 11.9 along c, with a mean of 13.5. For a field straight across the layers it is 11.9. Of the 5.45 that the ions add to the mean, 2.04 comes from the vibration at 201 cm⁻¹ (kinetic energy 73% S, 17% Cu and 10% Sb), 0.97 from that at 151 cm⁻¹ (81% S and 18% Sb) and 0.89 from that at 70 cm⁻¹ (54% Cu and 37% Sb). The polar vibrations' mean frequency, weighted by what each adds and taken over inverse squares, is 129 cm⁻¹.", "Optical vibrations at Γ, without the longitudinal shift, run from 32 to 339 cm⁻¹, and number 45. The lowest one's kinetic energy is 61% Sb, 20% S and 20% Cu, and the highest one's 84% S and 16% Sb. With the field that a long polar wave brings, the highest frequency in any direction is 356 cm⁻¹."], "on_the_method": {"caveats": ["This tool's values are printed only as calculated, and are too unsure to count as results."]}}, "run_times": {"this_calculation": ["Our DFT code, B3LYP DFPT Γ-point phonons with their ground state (16 atoms, 18 k-points): 17 min on 32 vCPUs (Intel Xeon).", "Our DFT code, r²SCAN DFPT Γ-point phonons with their ground state, 2 runs (16 atoms): 1.9 min (18 k-points) and 7.2 min (100 k-points) on 16 vCPUs (AMD EPYC).", "Our DFT code, B3LYP single point (16 atoms, 24 k-points): 69 s on 16 vCPUs (AMD EPYC).", "Our DFT code, B3LYP DFPT permittivity and Born charges with their ground state (16 atoms, 24 k-points): 7.8 min on 32 vCPUs (AMD EPYC).", "Our DFT code, r²SCAN DFPT permittivity and Born charges with their ground state, 2 runs (16 atoms): 2.0 min (24 k-points) and 10 min (100 k-points, 640-point k-mesh for the field's response in a reduced basis) on 16 vCPUs (Intel Xeon).", "Together these used 19 vCPU-hours."]}}